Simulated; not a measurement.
{"formula": "Sr3Fe3NbSi2O14", "space_group": "P321", "property": "vacancy", "of": {"defect": "Nb vacancy", "charge": 0}, "method": {"name": "r²SCAN+U (U = 2.5 eV on Fe) supercell, relaxed in a fixed cell", "program": "dft", "known_error": ""}, "notes": ["It is in a ferrimagnetic supercell of 138 atoms that repeats every 10.3 Å.", "In the compound the chemical potential of Nb is at most its element's, and wherever it is lower, the vacancy costs less by as much.", "Only the neutral defect was calculated, though in a crystal with a gap a charged one may cost less.", "The remaining notes are on the crystal's structure and ground state.", "In our tests on oxides, the gap in r²SCAN with a U missed measured ones by 0.5 eV on average, and was about as often too wide as too narrow.", "r²SCAN+U can choose the wrong magnetic order, or give one to a crystal that really has none."], "caution": "The crystal's structure or ground state is in some doubt; see the notes after the results.", "structure": {"cell": {"a": 8.321, "c": 5.141}, "sites": [["Sr", "3e", 0.4302, 0, 0], ["Fe", "3f", 0.7519, 0, 0.5], ["Nb", "1a", 0, 0, 0], ["Si", "2d", "1/3", "2/3", 0.4605], ["O", "2d", "1/3", "2/3", 0.7718], ["O", "6g", 0.0842, 0.2188, 0.7689], ["O", "6g", 0.1669, 0.6923, 0.3289]], "relaxed_in": "r²SCAN+U (U = 2.5 eV on Fe)", "starting_structure": "a calculated one from the Materials Cloud three-dimensional crystals database, as copied in the data set Massive Atomic Diversity"}, "values": {"formation_energy_with_its_atom_put_in_its_element_eV": 14.21, "element_as": "bcc Nb (space group Im-3m)", "change_of_net_moment_muB": 1.0}, "ground_state": {"method": "r²SCAN+U", "program": "dft", "energy_above_hull_meV_per_atom": 13, "magnetic_order": "ferrimagnetic", "kind_of_order_is_decided_in_this_method": false}, "notes_on_the_results": {"notes": ["Relaxing moves the nearest atoms: 6 O by between 1.02 Å inwards and 0.64 Å outwards. That counts only the distance from the site, and the whole move is up to 1.89 Å. The distances that shorten by 0.4 Å or more, to under 3.6 Å, are 1 Fe–O from 2.78 to 1.81 Å, 2 Fe–O from 2.83 to 1.99 Å, 2 O–O from 2.71 to 1.39 Å, 2 Fe–O from 2.79 to 2.18 Å, 2 O–Sr from 3.80 to 3.03 Å, 1 O–Sr from 3.80 to 3.14 Å and 18 more, which may include new bonds. One further O atom moves by 0.7 Å.", "The crystal's gap in r²SCAN+U is 2.98 eV, and the vacancy leaves 1.0 electrons in it, about 0.4 eV above the valence band, and 1.0 empty states in it, about 1.0 eV above the valence band, and 1.0 empty states in it, about 2.7 eV above the valence band. Further empty levels lie down to about 0.2 eV under the conduction band, and further filled levels lie up to about 0.3 eV above the valence band.", "If Nb's charge in the crystal is +5, as was assumed, its vacancy leaves five holes. A U can hold them on single atoms, so relaxations were started with them on chosen atoms, and with none chosen. In the lowest, no single atom with a U takes up much of them. Of the four starts, two ended in that state. The start on 5 Fe at 3.3 Å ended with them on no single atom with a U, 0.28 eV higher, and with a net moment of 29.0 μB in the cell against the lowest's 31.0. The start with none chosen ended with them on no single atom with a U, 0.28 eV higher, and with a net moment of 29.0 μB in the cell against the lowest's 31.0. No start put a lone hole on a single anion. Other placements may be lower.", "A learned potential (PET-OMat) finds the crystal itself ready to distort, which may be its own error, so DFT started from the undistorted crystal. There was no general search for other minima, and one may be lower. Five further starting structures for DFT had a new bond or two between the vacancy's anions, or one anion moved into the empty site. One of the second kind gave the lowest form. Also relaxed: the same site from a starting structure with an anion in the empty site, 0.22 eV higher (its largest move is O's 1.66 Å, its shortest new contact is O–O at 1.36 Å and its highest filled level lies about 0.6 eV above the valence band); the same site from a starting structure with bonded anions, 0.42 eV higher (its largest move is O's 1.22 Å, its shortest new contact is O–O at 1.23 Å and its highest filled level lies about 0.4 eV above the valence band); the same site from a starting structure with bonded anions, 0.53 eV higher (its largest move is O's 1.44 Å, its shortest new contact is O–O at 1.24 Å and its highest filled level lies about 0.5 eV above the valence band); the same site from a starting structure with bonded anions, 1.26 eV higher; the same site from the undistorted crystal, 1.39 eV higher.", "The remaining notes are on the crystal's structure and ground state.", "The magnetic order is undecided, since most of the net moment is that of Fe spins, alone or in chains or layers, on which the other spins' couplings largely cancel, and no order was obtained that differs only in that these alternate.", "A non-collinear magnetic order, of which none was calculated, is likely to be lower.", "In its magnetic order, a distortion shifts atoms by up to 0.02 Å, which is averaged out in the structure that is given."]}, "run_times": {"this_property": ["The learned potential PET-OMat, relaxations of a supercell with a vacancy (137 atoms, 1 defect position): 2.4 min on 16 vCPUs (Intel Xeon).", "r²SCAN+U relaxation in a fixed cell, 20 runs (6 k-points, spin-polarised): from 5.8 min (138 atoms, 7 steps) to 38 min (137 atoms, 26 steps) on 16 vCPUs, summing to 7.0 h.", "r²SCAN+U single point (23 atoms, 36 k-points, spin-polarised): 46 s on 4 vCPUs (Intel Xeon).", "r²SCAN+U single point, 3 runs (spin-polarised): from 33 s (23 atoms, 72 k-points) to 4.8 min (137 atoms, 12 k-points) on 16 vCPUs (Intel Xeon), summing to 9.6 min.", "Together these used 116 vCPU-hours.", "Its runs, timed or not, include those on the perfect crystal, but not any shared ones behind its element's energy."]}}